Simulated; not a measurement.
{"formula": "Ti3B4", "space_group": "Immm", "property": "dilute substitutional solute", "of": {"solute": "Ba", "on_the_site_of": "Ti"}, "method": {"name": "r²SCAN supercell, relaxed in a fixed cell and corrected for its strain", "program": "dft", "known_error": "In pure non-magnetic metals, plain r²SCAN missed 22 measured heats of solution by 0.13 eV on average and up to 0.5, 32 changes of volume by 0.6 Å³ and up to 3.8, with transition metals' the worst, and 18 bindings with a vacancy by 0.07 eV and up to 0.2, and all three heats at saturation were 0.3 to 0.7 eV too high; no compound was checked."}, "notes": ["One atom of Ba took the place of one of Ti in a supercell of 105 atoms that repeats every 9.8 Å, and the atoms were relaxed in the fixed cell. Each of two unlike sites was calculated.", "An element's sites are numbered in the order in which the structure lists them."], "values": {"replaces": "Ti", "site": ["Ti", "4j", 0.5, 0, 0.1852], "heat_of_solution_from_its_element_eV": 7.62, "chemical_potential_of_the_replaced_atom_for_that_heat_from_its_element_eV": -0.26, "heat_of_solution_at_saturation_eV": 7.62, "change_of_volume_Å3_per_solute_atom": 9.9}, "structure": {"cell": {"a": 3.033, "b": 3.256, "c": 13.721}, "sites": [["Ti", "2a", 0, 0, 0], ["Ti", "4j", 0.5, 0, 0.1852], ["B", "4i", 0, 0, 0.4357], ["B", "4j", 0.5, 0, 0.3683]], "relaxed_in": "r²SCAN", "starting_structure": "a calculated one from the Materials Project"}, "ground_state": {"method": "r²SCAN", "program": "dft", "energy_above_hull_meV_per_atom": 0, "magnetic_order": "none"}, "notes_on_the_results": {"notes": ["Its heat of solution on Ti2 is 7.62 eV, counted from bcc Ba (space group Im-3m). That is for the growth of the host that favours the solute most, with a chemical potential, counted from the element at 0 K, of −0.26 eV for Ti, in equilibrium with solid TiB₂ from the Materials Project. The heat would be 11.31 eV on Ti1. None of the compounds of Ba that were calculated would form first in that growth, so the heat at saturation is the same. The higher the heat at saturation, the less dissolves there. The other elements' sites weren't calculated, and may be cheaper.", "With the Ba on Ti2, relaxing moves the nearest atoms: 7 B by 0.06 to 0.37 Å outwards. The Ba ends 0.42 Å off the site, and as nearest neighbours has 7 B at 2.47 to 2.70 Å and 4 Ti at 2.65 Å. By the cell's stress and the host's bulk modulus, each atom of Ba would swell the crystal by 9.9 Å³, or 102% of a mean atom's volume. For the fixed cell's strain, 0.05 eV has been taken off its energy there. For a large misfit, larger cells changed the heats by up to 0.2 eV in our three tests, and may change them by more. This state has no moments, and no run started with one on the solute.", "On Ti1 the Ba would change the volume by +16.6 Å³, and has 12 B at 2.53 to 2.71 Å and 2 Ti at 2.71 Å.", "No site between the atoms was calculated. Each cell was relaxed again after the Ba had been pushed 0.3 Å off its place, so that no symmetry could hold it. That lowered the cell's energy by 0.05 eV for the lone Ba on Ti1, and the results above are for that form. A lower form may still have been missed. Zero-point motion and the entropy of vibrations are left out."]}, "run_times": {"this_property": ["Choice of a supercell: 2 s on 16 vCPUs (Intel Xeon).", "r²SCAN single point, 9 runs: from 14 s (7 atoms, 2,160 k-points) to 5.1 min (105 atoms, 144 k-points) on 16 vCPUs (AMD EPYC), summing to 14 min.", "r²SCAN relaxation in a fixed cell, 7 runs (105 atoms, 3×3×3 k-mesh): from 43 s (4 steps) to 2.3 min (6 steps) on 16 vCPUs (AMD EPYC), summing to 9.3 min.", "Together these used 6.2 vCPU-hours.", "Its runs, timed or not, include those on the perfect crystal, but not any shared ones behind its elements' energies and its competing phases."]}}